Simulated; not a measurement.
{"formula": "LiH2AsO4", "space_group": "Pna2_1", "property": "infrared spectrum", "method": {"name": "r²SCAN, from the harmonic vibrations at Γ and the Born charges", "program": "dft", "known_error": "In our tests of r²SCAN on 200 measured infrared and Raman lines of 41 crystals, half of the frequencies were within 1.6% and nine in ten within 7%, soft ones worst, but no intensity was compared with a measurement."}, "notes": ["By symmetry, the optical modes are 24A2, seen in Raman spectra alone; and 23A1 + 23B1 + 23B2, seen in both Raman and infrared spectra.", "Only a few kinds of bond are examined in naming a mode's motion, so it may also stretch others.", "The lines are at their harmonic, transverse frequencies. Stability away from Γ wasn't calculated. Intensities are areas, averaged over directions and for a mole of the formula as it's written. A relative one has the largest as 100, and is null where symmetry forbids the line. Brackets give the direction of the field that is absorbed. Only the main shares of the kinetic energy are given.", "The remaining notes are on the crystal's structure and ground state.", "The gap in r²SCAN is typically 20 to 30% too narrow, by our tests."], "caution": "Some of these results are doubtful; see the notes after them.", "structure": {"cell": {"a": 6.401, "b": 7.711, "c": 7.308}, "sites": [["Li", "4a", 0.0182, 0.2148, 0], ["H", "4a", 0.016, 0.8786, 0.0574], ["H", "4a", 0.0168, 0.3633, 0.3276], ["As", "4a", 0.1976, 0.5799, 0.1739], ["O", "4a", 0.0596, 0.0114, 0.5971], ["O", "4a", 0.0785, 0.3808, 0.2001], ["O", "4a", 0.0778, 0.691, 0.0097], ["O", "4a", 0.2191, 0.6864, 0.3694]], "relaxed_in": "r²SCAN", "starting_structure": "a measured one from the Crystallography Open Database"}, "values": {"infrared_active_lines": 69, "strongest_line_cm-1": 2598, "its_intensity_km_per_mol": 3006, "total_intensity_km_per_mol": 10561, "highest_polar_longitudinal_frequency_cm-1": 2884, "lines": [{"frequency_cm-1": 68, "symmetry": "B1 (∥ a)", "relative_intensity": 0, "raman_active": true, "kinetic_energy": "O 71%, As 27%"}, {"frequency_cm-1": 69, "symmetry": "A2", "relative_intensity": null, "raman_active": true, "kinetic_energy": "As 55%, O 44%", "motion": "shifts H₂AsO₄ groups"}, {"frequency_cm-1": 75, "symmetry": "A1 (∥ c)", "relative_intensity": 0, "raman_active": true, "kinetic_energy": "O 54%, As 43%", "motion": "shifts H₂AsO₄ groups"}, {"frequency_cm-1": 87, "symmetry": "A1 (∥ c)", "relative_intensity": 0, "raman_active": true, "kinetic_energy": "O 69%, As 29%", "motion": "shifts H₂AsO₄ groups"}, {"frequency_cm-1": 89, "symmetry": "B2 (∥ b)", "relative_intensity": 0, "raman_active": true, "kinetic_energy": "O 56%, As 41%", "motion": "shifts H₂AsO₄ groups"}, {"frequency_cm-1": 102, "symmetry": "B1 (∥ a)", "relative_intensity": 0, "raman_active": true, "kinetic_energy": "O 78%, As 16%", "motion": "turns H₂AsO₄ groups"}, {"frequency_cm-1": 103, "symmetry": "A2", "relative_intensity": null, "raman_active": true, "kinetic_energy": "O 63%, As 32%"}, {"frequency_cm-1": 106, "symmetry": "B2 (∥ b)", "relative_intensity": 0, "raman_active": true, "kinetic_energy": "O 72%, As 26%"}, {"frequency_cm-1": 115, "symmetry": "A2", "relative_intensity": null, "raman_active": true, "kinetic_energy": "O 50%, As 48%", "motion": "shifts H₂AsO₄ groups"}, {"frequency_cm-1": 125, "symmetry": "A1 (∥ c)", "relative_intensity": 0, "raman_active": true, "kinetic_energy": "O 79%", "motion": "turns H₂AsO₄ groups"}, {"frequency_cm-1": 126, "symmetry": "B2 (∥ b)", "relative_intensity": 0, "raman_active": true, "kinetic_energy": "O 69%, As 27%"}, {"frequency_cm-1": 128, "symmetry": "A2", "relative_intensity": null, "raman_active": true, "kinetic_energy": "O 64%, As 33%"}, {"frequency_cm-1": 150, "symmetry": "B2 (∥ b)", "relative_intensity": 0, "raman_active": true, "kinetic_energy": "O 85%", "motion": "turns H₂AsO₄ groups"}, {"frequency_cm-1": 157, "symmetry": "B1 (∥ a)", "relative_intensity": 0, "raman_active": true, "kinetic_energy": "O 84%", "motion": "turns H₂AsO₄ groups"}, {"frequency_cm-1": 158, "symmetry": "A1 (∥ c)", "relative_intensity": 0, "raman_active": true, "kinetic_energy": "O 70%, As 24%"}, {"frequency_cm-1": 172, "symmetry": "B1 (∥ a)", "relative_intensity": 0, "raman_active": true, "kinetic_energy": "O 49%, As 46%", "motion": "shifts H₂AsO₄ groups"}, {"frequency_cm-1": 193, "symmetry": "A2", "relative_intensity": null, "raman_active": true, "kinetic_energy": "O 95%", "motion": "turns H₂AsO₄ groups"}, {"frequency_cm-1": 205, "symmetry": "B2 (∥ b)", "relative_intensity": 0, "raman_active": true, "kinetic_energy": "O 68%, As 16%", "motion": "turns H₂AsO₄ groups"}, {"frequency_cm-1": 218, "symmetry": "A2", "relative_intensity": null, "raman_active": true, "kinetic_energy": "O 79%, As 15%", "motion": "turns H₂AsO₄ groups"}, {"frequency_cm-1": 221, "symmetry": "A1 (∥ c)", "relative_intensity": 0, "raman_active": true, "kinetic_energy": "O 78%, As 17%"}, {"frequency_cm-1": 225, "symmetry": "B1 (∥ a)", "relative_intensity": 1, "raman_active": true, "kinetic_energy": "O 65%, As 18%"}, {"frequency_cm-1": 261, "symmetry": "A1 (∥ c)", "relative_intensity": 2, "raman_active": true, "kinetic_energy": "O 74%, Li 22%", "motion": "bends H₂AsO₄ groups"}, {"frequency_cm-1": 270, "symmetry": "A2", "relative_intensity": null, "raman_active": true, "kinetic_energy": "O 84%", "motion": "bends H₂AsO₄ groups"}, {"frequency_cm-1": 281, "symmetry": "B1 (∥ a)", "relative_intensity": 1, "raman_active": true, "kinetic_energy": "O 75%, Li 19%", "motion": "bends H₂AsO₄ groups"}, {"frequency_cm-1": 283, "symmetry": "A1 (∥ c)", "relative_intensity": 1, "raman_active": true, "kinetic_energy": "O 63%, Li 21%", "motion": "bends H₂AsO₄ groups"}, {"frequency_cm-1": 288, "symmetry": "A1 (∥ c)", "relative_intensity": 0, "raman_active": true, "kinetic_energy": "O 65%, As 22%", "motion": "bends H₂AsO₄ groups"}, {"frequency_cm-1": 290, "symmetry": "B1 (∥ a)", "relative_intensity": 1, "raman_active": true, "kinetic_energy": "O 79%, As 15%", "motion": "bends H₂AsO₄ groups"}, {"frequency_cm-1": 292, "symmetry": "B2 (∥ b)", "relative_intensity": 0, "raman_active": true, "kinetic_energy": "O 87%", "motion": "bends H₂AsO₄ groups"}, {"frequency_cm-1": 295, "symmetry": "A2", "relative_intensity": null, "raman_active": true, "kinetic_energy": "O 47%, Li 39%", "motion": "bends H₂AsO₄ groups"}, {"frequency_cm-1": 308, "symmetry": "B1 (∥ a)", "relative_intensity": 0, "raman_active": true, "kinetic_energy": "O 60%, Li 29%", "motion": "bends H₂AsO₄ groups"}, {"frequency_cm-1": 317, "symmetry": "B2 (∥ b)", "relative_intensity": 3, "raman_active": true, "kinetic_energy": "O 66%, Li 21%", "motion": "bends H₂AsO₄ groups"}, {"frequency_cm-1": 323, "symmetry": "B1 (∥ a)", "relative_intensity": 0, "raman_active": true, "kinetic_energy": "O 56%, Li 23%, As 20%", "motion": "bends H₂AsO₄ groups"}, {"frequency_cm-1": 335, "symmetry": "A2", "relative_intensity": null, "raman_active": true, "kinetic_energy": "O 55%, Li 32%", "motion": "bends H₂AsO₄ groups"}, {"frequency_cm-1": 346, "symmetry": "A1 (∥ c)", "relative_intensity": 2, "raman_active": true, "kinetic_energy": "O 62%, Li 30%", "motion": "bends H₂AsO₄ groups"}, {"frequency_cm-1": 366, "symmetry": "B2 (∥ b)", "relative_intensity": 0, "raman_active": true, "kinetic_energy": "O 50%, As 24%, Li 20%", "motion": "bends H₂AsO₄ groups"}, {"frequency_cm-1": 367, "symmetry": "B1 (∥ a)", "relative_intensity": 0, "raman_active": true, "kinetic_energy": "O 53%, Li 30%", "motion": "bends H₂AsO₄ groups"}, {"frequency_cm-1": 371, "symmetry": "B2 (∥ b)", "relative_intensity": 5, "raman_active": true, "kinetic_energy": "O 63%, Li 26%", "motion": "bends H₂AsO₄ groups"}, {"frequency_cm-1": 386, "symmetry": "A2", "relative_intensity": null, "raman_active": true, "kinetic_energy": "O 61%, Li 36%"}, {"frequency_cm-1": 409, "symmetry": "A1 (∥ c)", "relative_intensity": 0, "raman_active": true, "kinetic_energy": "O 59%, As 20%, Li 18%", "motion": "bends H₂AsO₄ groups"}, {"frequency_cm-1": 419, "symmetry": "B2 (∥ b)", "relative_intensity": 0, "raman_active": true, "kinetic_energy": "O 68%, Li 28%", "motion": "bends H₂AsO₄ groups"}, {"frequency_cm-1": 419, "symmetry": "A2", "relative_intensity": null, "raman_active": true, "kinetic_energy": "O 75%", "motion": "bends H₂AsO₄ groups"}, {"frequency_cm-1": 439, "symmetry": "B2 (∥ b)", "relative_intensity": 3, "raman_active": true, "kinetic_energy": "Li 49%, O 43%"}, {"frequency_cm-1": 440, "symmetry": "A1 (∥ c)", "relative_intensity": 4, "raman_active": true, "kinetic_energy": "Li 64%, O 34%"}, {"frequency_cm-1": 442, "symmetry": "A2", "relative_intensity": null, "raman_active": true, "kinetic_energy": "Li 50%, O 45%"}, {"frequency_cm-1": 448, "symmetry": "B1 (∥ a)", "relative_intensity": 7, "raman_active": true, "kinetic_energy": "Li 62%, O 35%"}, {"frequency_cm-1": 457, "symmetry": "A1 (∥ c)", "relative_intensity": 1, "raman_active": true, "kinetic_energy": "Li 57%, O 39%"}, {"frequency_cm-1": 460, "symmetry": "B2 (∥ b)", "relative_intensity": 0, "raman_active": true, "kinetic_energy": "Li 77%, O 19%"}, {"frequency_cm-1": 477, "symmetry": "B1 (∥ a)", "relative_intensity": 3, "raman_active": true, "kinetic_energy": "Li 50%, O 45%"}, {"frequency_cm-1": 482, "symmetry": "A2", "relative_intensity": null, "raman_active": true, "kinetic_energy": "Li 70%, O 22%"}, {"frequency_cm-1": 497, "symmetry": "B2 (∥ b)", "relative_intensity": 0, "raman_active": true, "kinetic_energy": "Li 49%, O 44%"}, {"frequency_cm-1": 500, "symmetry": "A1 (∥ c)", "relative_intensity": 0, "raman_active": true, "kinetic_energy": "Li 49%, O 44%"}, {"frequency_cm-1": 511, "symmetry": "B1 (∥ a)", "relative_intensity": 0, "raman_active": true, "kinetic_energy": "Li 50%, O 40%"}, {"frequency_cm-1": 537, "symmetry": "A2", "relative_intensity": null, "raman_active": true, "kinetic_energy": "O 53%, Li 43%"}, {"frequency_cm-1": 730, "symmetry": "B1 (∥ a)", "relative_intensity": 8, "raman_active": true, "kinetic_energy": "O 77%, As 19%", "motion": "stretches As–O"}, {"frequency_cm-1": 739, "symmetry": "A1 (∥ c)", "relative_intensity": 0, "raman_active": true, "kinetic_energy": "O 80%, As 16%", "motion": "stretches As–O"}, {"frequency_cm-1": 741, "symmetry": "B2 (∥ b)", "relative_intensity": 1, "raman_active": true, "kinetic_energy": "O 85%", "motion": "stretches As–O"}, {"frequency_cm-1": 751, "symmetry": "A2", "relative_intensity": null, "raman_active": true, "kinetic_energy": "O 83%", "motion": "stretches As–O"}, {"frequency_cm-1": 763, "symmetry": "A2", "relative_intensity": null, "raman_active": true, "kinetic_energy": "O 81%, As 17%", "motion": "stretches As–O"}, {"frequency_cm-1": 765, "symmetry": "B2 (∥ b)", "relative_intensity": 2, "raman_active": true, "kinetic_energy": "O 80%, As 16%", "motion": "stretches As–O antisymmetrically"}, {"frequency_cm-1": 765, "symmetry": "B1 (∥ a)", "relative_intensity": 0, "raman_active": true, "kinetic_energy": "O 87%", "motion": "stretches As–O"}, {"frequency_cm-1": 767, "symmetry": "A1 (∥ c)", "relative_intensity": 1, "raman_active": true, "kinetic_energy": "O 76%, As 17%", "motion": "stretches As–O"}, {"frequency_cm-1": 819, "symmetry": "A1 (∥ c)", "relative_intensity": 1, "raman_active": true, "kinetic_energy": "O 51%, H 43%", "motion": "stretches As–O"}, {"frequency_cm-1": 843, "symmetry": "B1 (∥ a)", "relative_intensity": 2, "raman_active": true, "kinetic_energy": "H 84%", "motion": "bends H₂AsO₄ groups"}, {"frequency_cm-1": 845, "symmetry": "A2", "relative_intensity": null, "raman_active": true, "kinetic_energy": "H 52%, O 40%"}, {"frequency_cm-1": 846, "symmetry": "A1 (∥ c)", "relative_intensity": 4, "raman_active": true, "kinetic_energy": "H 52%, O 43%"}, {"frequency_cm-1": 857, "symmetry": "B2 (∥ b)", "relative_intensity": 0, "raman_active": true, "kinetic_energy": "H 93%", "motion": "bends H₂AsO₄ groups"}, {"frequency_cm-1": 868, "symmetry": "A2", "relative_intensity": null, "raman_active": true, "kinetic_energy": "H 49%, O 44%"}, {"frequency_cm-1": 869, "symmetry": "B1 (∥ a)", "relative_intensity": 3, "raman_active": true, "kinetic_energy": "O 63%, H 22%", "motion": "stretches As–O"}, {"frequency_cm-1": 877, "symmetry": "B2 (∥ b)", "relative_intensity": 2, "raman_active": true, "kinetic_energy": "O 74%, As 19%", "motion": "stretches As–O"}, {"frequency_cm-1": 895, "symmetry": "B2 (∥ b)", "relative_intensity": 4, "raman_active": true, "kinetic_energy": "O 84%", "motion": "stretches As–O"}, {"frequency_cm-1": 898, "symmetry": "A1 (∥ c)", "relative_intensity": 8, "raman_active": true, "kinetic_energy": "O 79%, As 17%", "motion": "stretches As–O"}, {"frequency_cm-1": 900, "symmetry": "A2", "relative_intensity": null, "raman_active": true, "kinetic_energy": "O 78%, As 17%", "motion": "stretches As–O"}, {"frequency_cm-1": 919, "symmetry": "B1 (∥ a)", "relative_intensity": 0, "raman_active": true, "kinetic_energy": "O 81%, As 17%", "motion": "stretches As–O"}, {"frequency_cm-1": 972, "symmetry": "A2", "relative_intensity": null, "raman_active": true, "kinetic_energy": "H 88%", "motion": "bends H₂AsO₄ groups"}, {"frequency_cm-1": 976, "symmetry": "A1 (∥ c)", "relative_intensity": 6, "raman_active": true, "kinetic_energy": "H 89%", "motion": "bends H₂AsO₄ groups"}, {"frequency_cm-1": 981, "symmetry": "B2 (∥ b)", "relative_intensity": 0, "raman_active": true, "kinetic_energy": "H 89%", "motion": "bends H₂AsO₄ groups"}, {"frequency_cm-1": 985, "symmetry": "B1 (∥ a)", "relative_intensity": 2, "raman_active": true, "kinetic_energy": "H 81%, O 16%", "motion": "bends H₂AsO₄ groups"}, {"frequency_cm-1": 1296, "symmetry": "B1 (∥ a)", "relative_intensity": 1, "raman_active": true, "kinetic_energy": "H 94%", "motion": "bends H₂AsO₄ groups"}, {"frequency_cm-1": 1298, "symmetry": "B2 (∥ b)", "relative_intensity": 0, "raman_active": true, "kinetic_energy": "H 93%", "motion": "bends H₂AsO₄ groups"}, {"frequency_cm-1": 1307, "symmetry": "A1 (∥ c)", "relative_intensity": 0, "raman_active": true, "kinetic_energy": "H 92%", "motion": "bends H₂AsO₄ groups"}, {"frequency_cm-1": 1311, "symmetry": "A2", "relative_intensity": null, "raman_active": true, "kinetic_energy": "H 95%", "motion": "bends H₂AsO₄ groups"}, {"frequency_cm-1": 1313, "symmetry": "A1 (∥ c)", "relative_intensity": 0, "raman_active": true, "kinetic_energy": "H 94%", "motion": "bends H₂AsO₄ groups"}, {"frequency_cm-1": 1317, "symmetry": "A2", "relative_intensity": null, "raman_active": true, "kinetic_energy": "H 93%", "motion": "bends H₂AsO₄ groups"}, {"frequency_cm-1": 1319, "symmetry": "B2 (∥ b)", "relative_intensity": 10, "raman_active": true, "kinetic_energy": "H 94%", "motion": "bends H₂AsO₄ groups"}, {"frequency_cm-1": 1329, "symmetry": "B1 (∥ a)", "relative_intensity": 0, "raman_active": true, "kinetic_energy": "H 92%", "motion": "bends H₂AsO₄ groups"}, {"frequency_cm-1": 2598, "symmetry": "A1 (∥ c)", "relative_intensity": 100, "raman_active": true, "kinetic_energy": "H 93%", "motion": "stretches O–H"}, {"frequency_cm-1": 2600, "symmetry": "B2 (∥ b)", "relative_intensity": 59, "raman_active": true, "kinetic_energy": "H 93%", "motion": "stretches O–H"}, {"frequency_cm-1": 2621, "symmetry": "A2", "relative_intensity": null, "raman_active": true, "kinetic_energy": "H 92%", "motion": "stretches O–H"}, {"frequency_cm-1": 2671, "symmetry": "B1 (∥ a)", "relative_intensity": 4, "raman_active": true, "kinetic_energy": "H 93%", "motion": "stretches O–H"}, {"frequency_cm-1": 2735, "symmetry": "A1 (∥ c)", "relative_intensity": 13, "raman_active": true, "kinetic_energy": "H 93%", "motion": "stretches O–H"}, {"frequency_cm-1": 2776, "symmetry": "B1 (∥ a)", "relative_intensity": 60, "raman_active": true, "kinetic_energy": "H 93%", "motion": "stretches O–H"}, {"frequency_cm-1": 2792, "symmetry": "A2", "relative_intensity": null, "raman_active": true, "kinetic_energy": "H 94%", "motion": "stretches O–H"}, {"frequency_cm-1": 2854, "symmetry": "B2 (∥ b)", "relative_intensity": 17, "raman_active": true, "kinetic_energy": "H 93%", "motion": "stretches O–H"}]}, "ground_state": {"method": "r²SCAN", "program": "dft", "energy_above_hull_meV_per_atom": 5, "magnetic_order": "none"}, "notes_on_the_results": {"notes": ["The Born charges, as means over directions and each element's atoms, are 1.09 for Li, 0.83 for H, 3.08 for As and −1.46 for O. A line's dipole needn't follow from the mean Born charges, since their principal values run from 0.21 to 2.15 for H and from −2.25 to −0.79 for O.", "A proton lies in a short hydrogen bond, which harmonic vibrations describe poorly."]}, "run_times": {"this_property": ["r²SCAN DFPT Γ-point phonons, permittivity and Born charges with their ground state (32 atoms, 36 k-points, further k-points of its own for the field's response): 87 s on 16 vCPUs (AMD EPYC)."]}}